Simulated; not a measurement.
{"formula": "Zr8Fe2Rh", "space_group": "C2/m", "property": "electric field gradients and quadrupole couplings", "method": {"name": "r²SCAN", "program": "dft", "known_error": "In our tests on 74 crystals, none a known magnet or with a U, 83 quadrupole couplings lay typically 10% from the measured ones, but small ones can be far off, and in four salts with nearly degenerate d orbitals Fe's Mössbauer splittings were mostly 1.6 to 3 times too large."}, "notes": ["The gradients are for atoms at rest. Vzz is the tensor's principal value of largest size. A coupling is the size of eQVzz/h, for the isotope's tabulated quadrupole moment Q (Stone, IAEA, INDC(NDS)-0833, 2021). A site's number counts its element's sites in the structure's order.", "The gradients are those of the magnetic state, whose order, uneven filling of the orbitals or slight distortion can give a site a gradient or an asymmetry that the structure's symmetry forbids. Where it makes a site's atoms differ, the largest is given. An NQR line leaves out the hyperfine field of that order, which would split it.", "The remaining notes are on the crystal's structure and ground state.", "r²SCAN puts the magnetic metals Cr, Fe and Co too low in energy beside many of their compounds, so one that has been made can seem unstable, most of all where that element is among its competing phases.", "r²SCAN can give a metal moments that are too large, or that the real one lacks, and can choose the wrong order."], "caution": "Some of these results are doubtful; see the notes after them.", "values": {"sites": {"Zr1": {"Vzz_1e21_V_per_m2": -2.71, "asymmetry": 0.98, "isotope": "91Zr", "quadrupole_coupling_size_MHz": 11.6, "highest_NQR_line_MHz": 3.06}, "Zr2": {"Vzz_1e21_V_per_m2": -6.23, "asymmetry": 0.35, "Vzz_axis": "at 47° to its shortest bond (to Fe)", "isotope": "91Zr", "quadrupole_coupling_size_MHz": 26.5, "highest_NQR_line_MHz": 7.78}, "Zr3": {"Vzz_1e21_V_per_m2": -7.33, "asymmetry": 0.62, "Vzz_axis": "at 16° to its shortest bond (to Fe)", "isotope": "91Zr", "quadrupole_coupling_size_MHz": 31.2, "highest_NQR_line_MHz": 8.78}, "Zr4": {"Vzz_1e21_V_per_m2": -4.67, "asymmetry": 0.82, "Vzz_axis": "along b", "isotope": "91Zr", "quadrupole_coupling_size_MHz": 19.9, "highest_NQR_line_MHz": 5.42}, "Fe": {"Vzz_1e21_V_per_m2": 7.03, "asymmetry": 0.17}, "Rh": {"Vzz_1e21_V_per_m2": 2.47, "asymmetry": 0.81}}}, "structure": {"cell": {"a": 16.553, "b": 4.692, "c": 5.984, "beta": 110.15}, "sites": [["Zr", "4i", 0.0941, 0, 0.4836], ["Zr", "4i", 0.1778, 0, 0.0214], ["Zr", "4i", 0.2997, 0, 0.6549], ["Zr", "4i", 0.4696, 0, 0.2242], ["Fe", "4i", 0.3334, 0, 0.2546], ["Rh", "2a", 0, 0, 0]], "relaxed_in": "r²SCAN", "starting_structure": "a calculated one from the Alexandria database"}, "ground_state": {"method": "r²SCAN", "program": "dft", "energy_above_hull_meV_per_atom": 113, "magnetic_order": "antiferromagnetic"}, "notes_on_the_results": {"notes": ["At Fe and Rh, a coarser mesh of k-points may change the gradient by up to a quarter, or by 0.04 × 10²¹ V/m² where it is small.", "Where the asymmetry is near 1, Vzz's sign and axis say little."]}, "run_times": {"this_property": ["r²SCAN single point with electric field gradients, 2 runs (22 atoms, spin-polarised): 2.6 min (224 k-points) and 3.8 min (420 k-points) on 16 vCPUs (AMD EPYC)."]}}